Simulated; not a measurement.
{"material": "amorphous C₄₁Si₃₉N₁₃O₇ at 2.547 g/cm³", "nominal_atomic_percent": {"C": 41.0, "N": 13.0, "O": 7.0, "Si": 39.0}, "how_its_cells_were_made": "Learned potentials (NEPs) cooled 6 melts of about 100 atoms (starting temperature 3900 to 4600 K) at 8.6 to 40 K/ps, at the stated density. Of several coolings of each, the amorphous one of lowest energy was annealed by the learned potential PET-MAD. The amorphous ones were 6 from NEP89. VASP, in r²SCAN+rVV10 without spin, then relaxed each glass's atoms at 0 K. Springs hindered gas molecules from forming while it was hot, and O from bonding to C or H. The density is an input. So fast a quench leaves far more dangling bonds than a real film has, and the composition may really crystallise or unmix.", "cell": "Number 1 of 6. One cell's values scatter about the glass's.", "atoms_in_the_cell": {"C": 40, "N": 12, "O": 7, "Si": 38}, "structure": {"method": "A learned potential's quench, last relaxed in r²SCAN+rVV10 by our DFT code.", "cubic_cell_side_angstrom": 10.602, "positions_angstrom": {"C": [[8.77, 5.46, 8.85], [2.35, 2.35, 9.17], [3.29, 0.17, 1.13], [1.4, 2.49, 8.15], [7.15, 8.5, 1.55], [1.45, 9.44, 3.66], [0.38, 9.07, 4.59], [2.96, 7.02, 5.38], [0.28, 2.63, 1.51], [6.77, 1.3, 8.71], [4.41, 8.86, 3.31], [6.4, 5.95, 10.21], [8.91, 2.5, 7.21], [4.13, 3.28, 1.37], [2.21, 0.92, 1.35], [6.58, 8.14, 7.76], [4.54, 3.4, 0.12], [0.87, 1.37, 5.17], [4.68, 5.57, 7.47], [3.75, 3.51, 2.6], [4.66, 6.35, 1.56], [1.28, 4.68, 0.64], [2.2, 8.02, 0.84], [10.26, 7.89, 4.17], [9.41, 2.43, 8.53], [0.46, 6.99, 3.2], [5.29, 5.25, 4.45], [4.88, 8.69, 10.17], [3.28, 5.87, 9.49], [8.86, 7.92, 3.94], [7.85, 5.69, 7.82], [9.34, 3.29, 6.18], [5.48, 0.82, 8.86], [0.12, 2.66, 8.85], [3.37, 3.11, 5.86], [1.22, 1.51, 2.0], [7.74, 8.63, 4.62], [0.55, 4.19, 1.69], [8.13, 5.99, 6.44], [3.37, 5.88, 8.13]], "N": [[3.45, 0.98, 3.82], [6.12, 0.19, 2.96], [9.79, 8.82, 1.43], [5.75, 2.59, 4.07], [8.85, 5.93, 1.5], [8.38, 2.13, 3.24], [6.2, 3.25, 6.6], [8.53, 0.88, 0.59], [7.22, 0.8, 5.56], [9.69, 4.77, 4.16], [8.21, 3.38, 0.41], [0.43, 5.87, 6.87]], "O": [[3.04, 9.69, 6.21], [1.75, 7.97, 7.69], [0.64, 10.27, 7.31], [2.66, 9.95, 9.02], [9.59, 7.97, 7.9], [8.32, 9.4, 9.63], [0.52, 6.72, 9.59]], "Si": [[1.06, 3.02, 10.4], [6.43, 3.93, 4.96], [8.65, 7.57, 2.04], [3.08, 8.81, 4.76], [1.81, 2.38, 6.29], [8.1, 2.03, 9.84], [0.82, 8.47, 2.03], [4.61, 3.62, 7.16], [8.98, 2.25, 1.59], [4.27, 5.24, 2.99], [6.88, 1.37, 3.9], [1.71, 0.76, 3.71], [8.12, 5.12, 0.01], [8.7, 3.38, 4.44], [3.21, 9.34, 10.5], [2.03, 6.56, 6.94], [2.06, 9.52, 7.57], [6.22, 6.3, 8.41], [4.03, 2.55, 4.23], [10.14, 5.43, 2.65], [1.8, 6.35, 10.5], [6.37, 9.08, 3.18], [9.73, 5.14, 5.91], [8.49, 9.73, 0.62], [4.72, 6.35, 5.72], [10.59, 10.52, 5.79], [7.18, 1.87, 6.95], [8.28, 8.91, 8.07], [6.97, 7.4, 5.97], [8.29, 10.06, 5.91], [4.37, 0.05, 2.71], [3.47, 7.6, 2.21], [5.89, 7.48, 0.59], [5.46, 9.41, 8.67], [4.7, 5.3, 10.6], [4.21, 2.34, 9.19], [10.17, 6.49, 8.32], [2.24, 6.38, 3.76]]}}, "density": {"method": "It's an input.", "g_per_cm3": 2.55}, "pressure": {"method": "The static pressure at that density, in r²SCAN+rVV10 by our DFT code.", "known_error": "It was within 1.5 GPa of VASP's in 19 films. It depends on the quench, and isn't a prediction of a deposited film's stress.", "gpa": -4.6}, "thermal_conductivity": {"method": "Calculated by the harmonic theory of Allen and Feldman, in r²SCAN+rVV10 without spin, by our plane-wave PAW DFT code. That relaxed the cell's atoms again at its volume, to 0.003 eV/Å, and found its force constants by perturbation theory, at 500 eV and the k-point (¼, ¼, ¼). They were interpolated to 4×4×4 wavevectors. The long-ranged forces of the Born charges are left out in this cell, where the filled and empty levels at that k-point, which may be a defect's, lie within 0.5 eV, and the levels there are smeared by 0.05 eV. A mode's diffusivity sums its couplings to the others by the heat flux, and we gave that sum's delta function a Gaussian's standard deviation of 1.8 meV, which is four spacings of the lower half of the modes. The modes have Bose–Einstein statistics, and the structure is frozen at every temperature. Anharmonicity, the long free paths of sound waves, any electrons' heat and a film's interfaces are left out.", "known_error": "It failed its check, and can read far too low. For 17 films of silicon nitride, silicon and carbon at room temperature, it gave a median 0.7 of the measured value, and 0.4 to 1.0 for eight in ten. It told them apart no better than one constant does. Hydrogenated silicon came out at a third of the measured value, and a bulk diamond-like carbon at under a tenth. Three carbon films read 0.8 to 1.5 at room temperature, and 0.4 to 0.9 at 100 K.", "cautions": ["Some of these results are doubtful; see the notes after them."], "at_300_k_w_per_m_k": 1.09, "along_x_y_and_z_at_300_k_w_per_m_k": [1.07, 0.941, 1.26], "by_temperature_w_per_m_k": {"100 K": 0.447, "150 K": 0.7, "200 K": 0.88, "250 K": 1.0, "300 K": 1.09, "400 K": 1.19, "500 K": 1.25, "600 K": 1.28}, "notes_on_the_results": {"cautions": ["In this cell, halving or doubling the Gaussian changes the value at 100 K by 20%."]}}, "run_times": ["r²SCAN+rVV10 relaxation, perturbation theory and Allen–Feldman sums in our DFT code (97 atoms): 454 s on 16 vCPUs (AMD EPYC)."]}